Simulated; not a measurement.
{"formula": "RhCu2Au", "space_group": "I4/mmm", "property": "band gap", "method": {"name": "HSE06, without phonons or spin–orbit coupling", "program": "dft", "known_error": "In our tests HSE06 closed several narrow gaps, of up to 0.3 eV, and an optical one of 0.75 eV. A zero can also be false where the real crystal has a lower symmetry."}, "values": {"band_gap_eV": 0.0, "band_gap_with_spin_orbit_eV": null}, "structure": {"cell": {"a": 3.967, "c": 6.905}, "sites": [["Rh", "2a", 0, 0, 0], ["Cu", "4d", 0, 0.5, 0.25], ["Au", "2b", 0, 0, 0.5]], "relaxed_in": "r²SCAN", "starting_structure": "a calculated one from the Alexandria database"}, "ground_state": {"method": "r²SCAN", "program": "dft", "energy_above_hull_meV_per_atom": 74, "band_gap_eV": 0.0, "band_gap_with_spin_orbit_eV": 0.0, "magnetic_order": "none"}, "notes_on_the_results": {"notes": ["HSE06 with spin–orbit coupling wasn't run, since so plain a metal would have no gap with it either."]}, "run_times": {"this_property": ["HSE06 single point with band energies (4 atoms, 245 k-points, bands at 10 k-points): 13 s on 16 vCPUs (Intel Xeon)."]}}